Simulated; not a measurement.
{"series": "Planar faults in B2 NiAl", "what_changes": "the fault or slip", "about": "These values are gathered from the members' own records, and the series may have further members that aren't given here. A pair of members is compared in the methods that have both. The methods disagree on it if two put it in opposite orders, each by more than any stated margin, and it's otherwise too close to tell if one is within that margin. Signs are counted likewise. A percentage is null where the mean size is within the margin. Agreement between methods doesn't show that they're right.", "quantities": [{"quantity": "the fault's energy, in mJ/m²", "methods_and_checks": ["r²SCAN relaxed a member in the DFT code, with plane waves and PAW, and any other functional is a single point on that structure, scaled to its own volume but for HSE06 and TASK. This method missed its check against measurements. On 15 faults in eight ordered metals the median error was 41% (57 mJ/m²), 13 were too high, seven of them twofold or more, and only 52 of 75 pairs were in the right order."], "members": [{"member": "antiphase boundary on (1 1 0), with a shift of 1/2[1 -1 1]", "r2SCAN": 550.0, "PBEsol": 518.0, "RPBE": 449.0, "LDA": 544.0}, {"member": "antiphase boundary on (1 1 2), with a shift of 1/2[1 1 -1]", "r2SCAN": 826.0, "PBEsol": 799.0, "RPBE": 710.0, "LDA": 846.0}], "agreement": {"margin": 2.0, "all methods": {"on_each_member's_sign": {"agree": 2, "disagree": 0}, "on_each_pair's_order": {"agree": 1, "disagree": 0}}, "PBEsol against r2SCAN": {"on_each_member's_sign": {"agree": 2, "disagree": 0}, "on_each_pair's_order": {"agree": 1, "disagree": 0}, "mean_difference": -29.5, "mean_absolute_difference_as_percent_of_the_mean_size": 4.3, "mean_absolute_difference_in_changes_between_members_as_percent_of_their_mean_size": 1.8}, "RPBE against r2SCAN": {"on_each_member's_sign": {"agree": 2, "disagree": 0}, "on_each_pair's_order": {"agree": 1, "disagree": 0}, "mean_difference": -108.0, "mean_absolute_difference_as_percent_of_the_mean_size": 15.8, "mean_absolute_difference_in_changes_between_members_as_percent_of_their_mean_size": 5.4}, "LDA against r2SCAN": {"on_each_member's_sign": {"agree": 2, "disagree": 0}, "on_each_pair's_order": {"agree": 1, "disagree": 0}, "mean_difference": 7.0, "mean_absolute_difference_as_percent_of_the_mean_size": 1.9, "mean_absolute_difference_in_changes_between_members_as_percent_of_their_mean_size": 9.4}}}]}